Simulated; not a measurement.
{"formula": "Y2NiTe", "space_group": "Cmcm", "property": "optical response and colour of a metal", "method": {"name": "r²SCAN", "program": "dft", "known_error": "In our tests on 21 metals, its reflectance near 633 nm missed the measured one by 4 percentage points in the median, but by 19 to 28 in copper, TiN and AuAl₂, and in an earlier test by 38 in VN."}, "notes": ["The spectrum is that of independent particles, without local fields or spin–orbit coupling. The free electrons' damping isn't calculated, but taken as 0.1 eV. The transitions between bands are smeared by 0.1 eV, and their lifetimes, which would smooth peaks and dips, are left out.", "A reflectance is a flat surface's at normal incidence, and the colour is that of its mirror reflection in daylight. They and ε are means over polarisations. The film is free-standing and has that mean ε, and the sunlight is AM1.5G. The sphere is far smaller than the wavelength, and a value for a range is a mean over photon energy. The dip is the lowest clear local minimum from 390 to 750 nm, and its place is only rough.", "The lowest plasmon is taken as the first energy at which ε₁ rises through zero with an ε₂ under 2, or under 5 if that zero is sharp. The strongest peak of energy loss can lie far higher. Over 8 eV ε₁ often grazes zero, so the plasmon can be many eV wide, and another zero could have counted. Its energy hasn't been tested against measurement."], "values": {"unscreened_plasma_energy_of_free_electrons_eV": 2.38, "least_unscreened_plasma_energy_over_polarisations_eV": 1.06, "polarisation_of_plasmon_and_onset": "along a", "lowest_plasmon_eV": 14.63, "interband_onset_eV": null, "reflectance_percent": {"450 nm": 33, "550 nm": 38, "633 nm": 38, "650 nm": 38}, "permittivity_at_633_nm": {"ε1": 5.7, "ε2": 10}, "dip_in_reflectance": {"wavelength_nm": 440, "reflectance_percent": 32}, "interband_ε2": {"0.5 eV": 37, "0.75 eV": 18, "1 eV": 12, "1.25 eV": 12, "1.5 eV": 14, "2 eV": 11, "3 eV": 8.5, "5 eV": 8.1}, "colour_CIELAB": {"L*": 68, "a*": -2, "b*": 6, "C*": 6}, "sunlight_absorbed_by_an_opaque_piece_percent": 58, "daylight_through_a_10_nm_film_percent": 38, "width_of_hyperbolic_range_eV": 0.0, "absorption_of_a_small_sphere_in_water_um2_per_um3": {"400 to 700 nm": 16, "700 to 1350 nm": 8.4}, "mean_interband_ε2_from_800_to_2500_nm": 16}, "structure": {"cell": {"a": 4.066, "b": 22.39, "c": 4.374}, "sites": [["Y", "4c", 0, 0.0548, 0.25], ["Y", "4c", 0, 0.3445, 0.25], ["Ni", "4c", 0, 0.4683, 0.25], ["Te", "4c", 0, 0.1936, 0.25]], "relaxed_in": "r²SCAN", "starting_structure": "a calculated one from the Alexandria database"}, "ground_state": {"method": "r²SCAN", "program": "dft", "energy_above_hull_meV_per_atom": 76, "magnetic_order": "none"}, "notes_on_the_results": {"notes": ["The free electrons' plasma energy is 2.38 eV (3.0 along a, 1.1 along b and 2.7 along c). The plasmon is given for light polarised along a, where the crystal conducts best. That polarisation's ε₁ first rises through zero at 1.23 eV, but with an ε₂ of 12 that is too damped to count as a plasmon. The lowest zero that is sharp, or has little loss, is the plasmon at 14.63 eV.", "Up to 8 eV, the mean ε₂ of the transitions between bands has a local peak of 11 at 3.7 eV. For light polarised along a, the ε₂ of the transitions between bands is already over 1 at 0.3 eV, the lowest energy that is looked at, so no onset is given. A clear window, in which it stays under 1 just above the plasmon, is looked for only where the plasmon lies under 5 eV.", "At 633 nm, depending on the polarisation, it reflects 33% along a, 41% along b and 39% along c, a contrast of 7 points by the unrounded values.", "The absorption of a small sphere of it in water has no strong, clear peak between 0.5 and 5 eV, but rises to 54 μm² per μm³ by 5 eV. The sphere's plasmon needs ε₁ near −3.5 and a small ε₂.", "From 4.55 eV to 6.27 eV, ε₁ is negative for one polarisation and positive for another, and that is the widest of several such stretches. But to count as hyperbolic it has to be larger in size than ε₂ in both, and no such range is 0.05 eV wide. Within that stretch it comes nearest at 5.47 eV, where ε is 0.40 + 6.8i along a, −1.5 + 7.5i along b and 1.6 + 7.8i along c."]}, "run_times": {"this_property": ["r²SCAN single point with independent-particle optics (8 atoms, 384 k-points, 192-point k-mesh for the optics, 143 bands, k·p interpolation between the k-points): 96 s on 4 vCPUs (AMD EPYC)."]}}